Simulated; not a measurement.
{"fragment": "N2H4", "formula": "H4N2", "covered_by": "dmbd*, 2 in the cell, or 1.3 a nm²", "abbreviations": {"dmbd": "2,3-dimethylbutadiene, C6H10"}, "face": "Ru(0001)", "about": "Part of a network of reactions for the thermal atomic layer deposition of Ru on itself. The slab was cut from the crystal at rev-vdW-DF2's lattice (a = 2.711, c = 4.276 Å), and is 6.4 Å thick, with its lowest 50% of atoms held. In rev-vdW-DF2's tests of this slab with Cl, CO and an adatom, a finer k-mesh than the energies' moved an energy of adsorption by up to 0.01 eV (0.5%), a wider cell (where the site was the same) by 0.01 eV (0.6%), and more held layers by 0.07 eV (3.3%), where the percentages are of those energies' mean size.", "method": "Plane-wave PAW DFT in our DFT code. rev-vdW-DF2 made the structures and vibrations, from starts that learned potentials proposed, and r²SCAN+rVV10, optB88-vdW and RPBE are single points on those structures. optB88-vdW is close kin to rev-vdW-DF2, so their agreement shows little. RPBE has no dispersion, so it binds large fragments too weakly, to the slab and to each other. A star marks what is adsorbed. Energies are electronic, with no zero-point energy unless they say so. PET-MAD ran with D3 dispersion. The slab is Ru100, with its lowest 50 atoms held, in a cell of 1.59 nm² by 25 Å, with a dipole correction. Its k-mesh is 2×2 shifted for structures and 3×3 shifted for energies, which are extrapolated from a Gaussian smearing of 0.2 eV. Each energy had a search for lower electronic states. rev-vdW-DF2's also tested for a magnet, and the other methods have spin only where it found one. In a bond or a structure the slab's atoms are marked (s) and the layer's (l), and z is from the slab's highest atom under the layer alone. Atoms count as bonded within 1.22 times the sum of their covalent radii plus 0.1 Å, and hollows of different stacking aren't told apart. Wavenumbers are with the slab held still, so by the reduced mass the stretch of a bond to one of its atoms is too low, by up to about half where that atom is much the lighter. The layer is held still too, so the stretch of a heavy atom's bond to one of its light atoms can be several times too low. The layer's copies are spectators, and whatever the equation names is added to them. Every structure has that same count, which stay whole on the slab but are arranged anew, and its energy is taken against the layer alone, as its own search arranged it, which needn't be the lowest way. What is added can squeeze the spectators into the rest of a small cell, which can cost more than on a wide face at this coverage. Only a metal atom that is added, bare or in a complex, may bond to spectators, and not if one of its ligands is their like. Any other bond to one counts as another species, and so as another step. Whether such a layer would form, or last at a process's temperature, isn't tested here.", "the_layer_alone_in_rev-vdW-DF2": {"copies_by_their_bonds": {"C to 1 Ru (×2); C to 2 Ru; C to 3 Ru; H to 1 Ru (×2)": 1, "C to 1 Ru (×3); C to 3 Ru": 1}}, "known_errors": ["Against 9 binding energies of H, O and small molecules on Ru, Rh and Ir, derived from measurements, the mean absolute error was 0.33 eV (29% of the mean size) in rev-vdW-DF2, 0.49 (43%) in r²SCAN+rVV10, 0.33 (29%) in optB88-vdW and 0.29 (25%) in RPBE. In rev-vdW-DF2, all of them were too strong. RPBE's error is mostly that of NH₃ and two alkanes, which it binds too weakly or not at all. In rev-vdW-DF2, 7 differences between them of over 0.2 eV (0.61 on average) were 25% off, and 100% had the right sign. So rev-vdW-DF2 missed our pass mark (0.2 eV and 25%, with differences under 50% off and 85% right in sign). Trends between faces are barely tested. No measured case had a halogen, a precursor or a large ligand, or was on Mo or a compound.", "That check is of clean faces. Among spectators only two values were checked, water's binding among O on Ru and CO's barrier to burning among O on Rh (with 0.44 of a layer, against the measured 0.5), and the mean absolute error was 0.18 eV (20% of the mean size) in rev-vdW-DF2, 0.33 (37%) in r²SCAN+rVV10, 0.18 (21%) in optB88-vdW and 0.27 (30%) in RPBE. These are too few for a pass.", "A lower arrangement may exist. A fragment that is no step's reactant has seldom had such a start.", "Of 161 random states and tops on covered faces, a search twice as long from another seed found one lower by over 0.1 eV for 29 (18%), by 1.12 eV at most, and only a higher one for 25. It found one for 1 of the 2 that had none.", "In 14 random cases with no spin in the narrower cells, VASP's r²SCAN+rVV10 gave the saddles' heights over their two ends within 0.008 eV of this program's on average (1.0% of their mean size), and 0.04 eV at worst."], "search": "The learned potential PET-MAD relaxed 73 starts, and then 32 changes to the lowest. Another learned potential relaxed the lowest again. DFT relaxed 4 of the proposed structures.", "reaction": "N2H4(g) → N2H4*", "its_energy_eV": {"covered": {"rev-vdW-DF2": -1.47, "r²SCAN+rVV10": -1.62, "optB88-vdW": -1.42, "RPBE": -0.51, "range": "1.11 eV, 88% of their mean size (0.20 eV without RPBE)", "signs": "agree"}, "clean": {"rev-vdW-DF2": -1.74, "r²SCAN+rVV10": -1.91, "optB88-vdW": -1.68, "RPBE": -0.78}}, "rise_from_the_clean_face_eV": {"rev-vdW-DF2": 0.27, "r²SCAN+rVV10": 0.29, "optB88-vdW": 0.25, "RPBE": 0.27, "range": "0.04 eV, 15% of their mean size (0.04 eV without RPBE)", "signs": "agree"}, "in_rev-vdW-DF2": {"bonded": "N to 1 Ru (×2)", "bonded_on_the_clean_face": "N to 1 Ru (×2)", "bonds_to_the_slab_Å": {"N1–Ru(s)": [2.2], "N4–Ru(s)": [2.19]}, "own_bonds_Å": {"N1–H2": 1.03, "N1–H3": 1.03, "N1–N4": 1.47, "N4–H5": 1.03, "N4–H6": 1.03}, "bader_charge_e": 0.14, "bader_charges_e": {"N1": -0.69, "H2": 0.39, "H3": 0.37, "N4": -0.69, "H5": 0.38, "H6": 0.38}, "work_function_eV": {"the_layer_alone": 4.05, "with_it": 3.48}, "wavenumbers_cm-1": "122 135 176 314 405 484 496 840 1027 1041 1120 1319 1519 1527 3235 3243 3338 3342", "to_the_nearest_spectators_Å": ["H6–H(l) 3.10", "H3–H(l) 3.28"], "structure_Å": "N1 0.00 0.00 2.03; H2 -0.79 -0.62 2.27; H3 0.76 -0.11 2.72; N4 -0.51 1.38 2.03; H5 0.27 2.01 2.29; H6 -1.28 1.49 2.69; Ru(s) 0.44 -0.47 -0.08; Ru(s) -0.91 1.86 -0.08; H(l) -4.16 2.62 2.83; H(l) 3.88 -0.94 2.20"}, "notes": ["Some of the clean face's values are from a cell of another width."], "run_times": ["a search for a fragment's layers with the learned potential PET-MAD (212 atoms): 4,407 s on 16 vCPUs (AMD EPYC).", "anneals by molecular dynamics, and relaxations with a learned potential, and not DFT (132 atoms): 113 s on one shared H100.", "relaxations with a learned potential, and not DFT, 2 runs (132 to 138 atoms): 1 to 2 s each on one shared H100.", "rev-vdW-DF2 relaxation of a slab in our DFT code, 8 runs (132 to 138 atoms): 158 to 672 s each on 16 vCPUs (AMD EPYC, Intel Xeon).", "a run of our DFT code that needed more memory (132 atoms): 815 s on 16 vCPUs (AMD EPYC).", "rev-vdW-DF2 single point on a slab in our DFT code, with a search for lower electronic states (132 atoms): 463 s on 32 vCPUs (AMD EPYC).", "a search for a fragment's poses with the learned potential PET-MAD (106 atoms): 143 s on 16 vCPUs (AMD EPYC).", "a search for a fragment's poses among spectators with the learned potential PET-MAD (138 atoms): 516 s on 16 vCPUs (AMD EPYC).", "r²SCAN+rVV10 single point on a slab in our DFT code, with a search for lower electronic states, 2 runs (132 to 138 atoms): 349 to 568 s each on 16 vCPUs (AMD EPYC).", "optB88-vdW single point on a slab in our DFT code, with a search for lower electronic states, 2 runs (132 to 138 atoms): 102 to 247 s each on 16 vCPUs (AMD EPYC, Intel Xeon).", "RPBE single point on a slab in our DFT code, with a search for lower electronic states, 2 runs (132 to 138 atoms): 89 to 103 s each on 16 vCPUs (AMD EPYC).", "rev-vdW-DF2 single point on a slab in our DFT code, with a search for lower electronic states, 2 runs (132 to 138 atoms): 83 to 1,692 s each on 16 vCPUs (AMD EPYC, Intel Xeon).", "rev-vdW-DF2 force constants of an adsorbate by finite differences in our DFT code (138 atoms): 4,547 s on 16 vCPUs (Intel Xeon)."]}